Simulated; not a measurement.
{"material": "amorphous Zn₇₁Ga₁₅In₁₄ oxide", "nominal_atomic_percent": {"Ga": 6.99, "In": 6.53, "O": 53.38, "Zn": 33.1}, "how_its_cells_were_made": "The learned potential PET-MAD-S 1.6 cooled 6 melts of about 103 atoms (starting temperature 2400 to 2600 K) at 54 to 160 K/ps, with its pressure corrected to DFT's, to 45% of their starting temperature, and then to 300 K in a few ps. VASP, in r²SCAN+rVV10 without spin, then relaxed each glass's atoms and volume at 0 K. Springs kept the hot anions from pairing. So fast a quench leaves more disorder than a real glass has, and the composition may really crystallise or unmix.", "cell": "Number 2 of 6. One cell's values scatter about the glass's.", "atoms_in_the_cell": {"Ga": 7, "In": 7, "O": 55, "Zn": 34}, "structure": {"method": "A learned potential's quench, last relaxed in r²SCAN+rVV10 by our DFT code.", "cubic_cell_side_angstrom": 10.794, "positions_angstrom": {"Ga": [[4.5, 8.19, 4.66], [1.57, 1.93, 1.52], [4.29, 10.26, 10.13], [8.14, 0.47, 1.94], [3.26, 2.46, 6.63], [4.98, 5.91, 2.51], [2.63, 7.69, 7.52]], "In": [[6.69, 3.48, 3.64], [1.79, 6.79, 2.57], [6.78, 4.4, 10.61], [6.89, 3.13, 6.93], [0.59, 9.77, 1.88], [4.67, 5.29, 5.92], [4.72, 10.36, 7.06]], "O": [[7.74, 9.52, 8.94], [5.37, 7.66, 2.89], [3.85, 0.97, 5.83], [3.53, 6.13, 1.35], [3.04, 2.97, 1.74], [1.18, 1.16, 10.71], [4.02, 0.27, 0.93], [8.77, 4.52, 3.74], [8.57, 0.62, 0.09], [0.28, 8.32, 3.43], [2.87, 9.7, 9.06], [3.58, 8.78, 6.43], [4.46, 4.83, 3.91], [6.4, 10.01, 5.95], [0.1, 9.05, 10.72], [2.89, 7.32, 4.3], [5.58, 7.14, 5.72], [5.04, 8.7, 0.01], [2.84, 7.11, 9.27], [7.81, 2.22, 2.31], [10.28, 2.81, 8.95], [9.16, 9.85, 5.85], [8.28, 7.18, 6.9], [6.25, 4.76, 1.85], [8.35, 7.41, 3.82], [8.85, 4.12, 0.25], [6.44, 6.48, 9.99], [1.17, 10.4, 5.31], [10.51, 4.92, 6.74], [4.26, 9.87, 3.85], [2.74, 2.05, 8.38], [8.27, 8.37, 0.92], [2.85, 5.82, 6.93], [7.55, 4.39, 8.48], [0.88, 7.97, 6.91], [2.36, 8.65, 1.48], [10.62, 0.05, 8.34], [9.63, 6.41, 9.21], [4.78, 3.46, 7.19], [0.07, 3.0, 1.43], [2.44, 3.39, 5.31], [7.89, 1.47, 7.73], [4.34, 4.58, 9.83], [5.99, 2.4, 10.49], [5.05, 2.08, 3.23], [6.88, 1.94, 5.15], [6.82, 10.26, 2.69], [5.22, 0.44, 8.86], [9.96, 2.04, 5.57], [9.68, 10.67, 2.86], [1.5, 0.72, 2.92], [0.72, 5.49, 3.93], [1.55, 4.54, 10.12], [6.73, 4.69, 5.51], [10.77, 6.36, 1.44]], "Zn": [[9.48, 9.99, 9.76], [1.32, 2.77, 9.47], [7.18, 8.32, 2.49], [4.52, 6.8, 10.37], [9.56, 4.52, 8.6], [4.58, 2.68, 9.16], [9.6, 2.25, 10.7], [3.12, 4.42, 0.55], [9.84, 3.94, 5.21], [9.81, 6.22, 3.26], [9.18, 3.54, 2.18], [9.35, 9.04, 4.11], [9.71, 7.38, 0.13], [4.26, 9.31, 1.94], [2.78, 5.17, 8.75], [7.4, 6.53, 5.25], [7.61, 6.38, 8.49], [0.07, 9.8, 6.79], [1.51, 8.48, 4.96], [10.75, 0.85, 4.31], [1.59, 0.27, 9.05], [6.93, 8.43, 10.37], [10.74, 4.79, 0.38], [2.78, 0.2, 4.38], [7.7, 9.02, 7.03], [5.01, 1.88, 1.33], [1.46, 5.11, 5.63], [3.47, 3.17, 3.66], [7.13, 0.78, 9.41], [7.99, 0.59, 5.84], [9.87, 1.66, 7.47], [1.94, 8.42, 10.37], [10.18, 6.8, 7.31], [5.79, 0.43, 4.12]]}}, "density": {"method": "The volume that VASP's r²SCAN+rVV10 gave after the learned potential's quench.", "known_error": "It was 4% from the measured density (root mean square) in 45 oxide glasses and dense films.", "g_per_cm3": 5.8}, "thermal_conductivity": {"method": "Calculated by the harmonic theory of Allen and Feldman, in r²SCAN+rVV10 without spin, by our plane-wave PAW DFT code. That relaxed the cell's atoms again at its volume, to 0.003 eV/Å, and found its force constants by perturbation theory, at 500 eV and Γ. They were interpolated to 4×4×4 wavevectors, with the long-ranged forces of the Born charges. A mode's diffusivity sums its couplings to the others by the heat flux, and we gave that sum's delta function a Gaussian's standard deviation of 0.92 meV, which is four spacings of the lower half of the modes. The modes have Bose–Einstein statistics, and the structure is frozen at every temperature. Anharmonicity, the long free paths of sound waves, any electrons' heat and a film's interfaces are left out.", "known_error": "It usually reads low, and it failed its check on films. For about 55 bulk oxide glasses at room temperature, it gave a median 0.8 of the measured value, and 0.65 to 1.1 for eight in ten. About a quarter of those were measured as diffusivities, which we multiplied by our own heat capacities. For 19 oxide and nitride films the median was 0.8 too, but that range was 0.5 to 1.6, and it predicted the changes between one laboratory's films no better than assuming none. In–Zn and In–Ga–Zn oxides read 0.45 to 0.75, and no oxide of Hf or Zr could be checked. Other temperatures are nearly unchecked, and the cold values can be much lower still, as Si₃N₄'s was at 100 K.", "at_300_k_w_per_m_k": 0.779, "along_x_y_and_z_at_300_k_w_per_m_k": [0.758, 0.772, 0.808], "by_temperature_w_per_m_k": {"100 K": 0.474, "150 K": 0.603, "200 K": 0.686, "250 K": 0.742, "300 K": 0.779, "400 K": 0.824, "500 K": 0.848, "600 K": 0.862}}, "dielectric_response": {"method": "Perturbation theory in r²SCAN+rVV10 by our DFT code, on a shifted 2×2×2 mesh, with the ions' part from the harmonic modes at Γ. One soft mode can dominate that part in a cell.", "known_error": "These weren't themselves checked against measurements. In 356 oxide cells both constants were a median 2% above those of a method in VASP, whose static constant erred by about 25% against measured oxides. That one was 1.6 to 1.8 times too high for five of nine films with much La or Zr, and only 0.4 to 0.6 of the four highest measured constants, those of Nb₂O₅, SrTa₂O₆, LaLuO₃ and a bismuth borate.", "electronic_dielectric_constant": 4.26, "static_dielectric_constant": 16.0, "mean_born_charges_e": {"Ga": 2.83, "In": 3.19, "O": -2.07, "Zn": 2.1}}, "notes_on_the_results": {"remarks": ["1 of the 6 melts showed Bragg peaks at first, and ended amorphous only when cooled again, faster."]}, "run_times": ["r²SCAN+rVV10 relaxation, perturbation theory with a field and Allen–Feldman sums in our DFT code (103 atoms): 754 s on 16 vCPUs (AMD EPYC)."]}